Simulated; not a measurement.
{"formula": "Sm3DyHo4", "space_group": "Pmn2_1", "property": "vacancy", "of": {"defect": "Ho vacancy", "site": ["Ho", "4b", 0.2487, 0.622, 0.3358], "charge": 0}, "method": {"name": "r²SCAN supercell, relaxed in a fixed cell", "program": "our DFT code", "known_error": "In 25 pure metals the vacancy's energy was 0.3 eV from the measured one on average and up to 1.1 eV off; no alloy or metallic compound was checked, and of magnetic compounds only two oxides, whose O vacancies were 0.3 and 0.9 eV too high."}, "notes": ["It is in a ferromagnetic supercell of 48 atoms that repeats every 9.6 Å.", "In the compound the chemical potential of Ho is at most its element's, and wherever it is lower, the vacancy costs less by as much.", "An element's sites are numbered in the order in which the structure lists them.", "The remaining notes are on the crystal's structure and ground state.", "Sm, Dy and Ho are calculated as trivalent, with their 4f electrons held in the core, so those moments and levels are left out. Their PAW files are pslibrary's, regenerated with an added f projector that was set by agreement with VASP."], "caution": "The crystal's structure or ground state is in some doubt; see the notes after the results.", "values": {"formation_energy_with_its_atom_put_in_its_element_eV": 2.04, "the_same_with_no_atom_moved_eV": 2.11, "element_as": "hcp Ho (space group P6_3/mmc, with weak ferromagnetic 5d moments in r²SCAN; another order or stacking of that metal may lie slightly lower)", "change_of_net_moment_without_4f_moments_muB": -2.6}, "structure": {"cell": {"a": 11.573, "b": 7.259, "c": 6.284}, "sites": [["Sm", "2a", 0, 0.1276, 0], ["Sm", "4b", 0.2493, 0.1277, 0.3383], ["Dy", "2a", 0, 0.871, 0.5016], ["Ho", "2a", 0, 0.3782, 0.5069], ["Ho", "2a", 0, 0.6219, 0.0046], ["Ho", "4b", 0.2487, 0.622, 0.3358]], "relaxed_in": "r²SCAN", "starting_structure": "a calculated one from the Alexandria database"}, "ground_state": {"method": "r²SCAN", "program": "our DFT code", "energy_above_hull_meV_per_atom": null, "magnetic_order_without_4f_moments": "ferromagnetic", "kind_of_order_is_decided_in_this_method": false}, "notes_on_the_results": {"notes": ["Of the sites that DFT relaxed, the cheapest is Ho3.", "Relaxing moves the nearest atoms: 6 Ho by 0.03 Å outwards on average; 1 Dy by 0.03 Å inwards; 5 Sm by between 0.07 Å inwards and 0.04 Å outwards.", "A learned potential (PET-OMat) gave DFT its first guesses, and found no other low minimum by pushing the atoms around this vacancy. Also relaxed: Ho2, 0.01 eV higher (its largest move is Ho's 0.11 Å); Ho1, 0.01 eV higher (its largest move is Dy's 0.10 Å).", "The 4f electrons of Sm, Dy and Ho are held in the core, so their moments are left out, and their number can't change beside a vacancy.", "The remaining notes are on the crystal's structure and ground state.", "The magnetic order is undecided, since the lowest states are too close to rank with confidence. DFT often gives a metal weak moments, outside its 4f shells, that the real one lacks, so this one's may not be real. In the real crystal, ordered 4f spins can induce such weak moments, and set their order.", "Its lanthanide's own metal may have a lower magnetic order or stacking than we have counted, which could raise the energy above the hull slightly."]}, "run_times": {"this_property": ["The learned potential PET-OMat, relaxations of a supercell with a vacancy (47 atoms, 3 defect positions): 25 s on 16 vCPUs (AMD EPYC).", "Our DFT code, r²SCAN relaxation in a fixed cell, 4 runs (12 k-points, spin-polarised): from 3.1 min (47 atoms, 5 steps) to 7.2 min (48 atoms, 4 steps) on 16 vCPUs, summing to 18 min.", "Our DFT code, r²SCAN single point, 7 runs (spin-polarised): from 4.5 min (47 atoms, 12 k-points) to 1.8 h (47 atoms, 90 k-points) on 16 vCPUs, summing to 3.1 h.", "Our DFT code, r²SCAN single point (16 atoms, 36 k-points, spin-polarised): 5.2 min on 4 vCPUs (Intel Xeon).", "Together these used 54 vCPU-hours.", "Its runs, timed or not, include those on the perfect crystal, but not any shared ones behind its element's energy."]}}